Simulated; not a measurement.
{"formula": "Cu2HgSiTe2Se2", "space_group": "C2", "property": "point defect", "of": {"defect": "Te vacancy"}, "method": {"name": "HSE06 supercell at one k-point, with the atoms held where r²SCAN+rVV10 left them after a search in PBEsol, and corrected for its size", "program": "VASP 6.6.1, with our DFT code for the band gap and the permittivities, our DFT code for the step to the valence-band top, and pydefect 0.10.1 for the correction", "known_error": "Seven anion vacancies' levels were 0.5 eV from measured ones on average. Any check of this hybrid's levels against measurement, here or in the notes, used r²SCAN's step from the supercell's highest filled level to the valence-band top. None was repeated with the hybrid's own step, which is used here. That step is calculated in our DFT code, and is taken to be the same in VASP."}, "notes": ["The remaining notes are on the crystal's structure and ground state.", "r²SCAN+rVV10 puts Cu's and Ag's filled d levels too high, so such a compound's gap is typically 0.6 to 1.1 eV too narrow, and can close."], "caution": "Some of these results are doubtful; see the notes after them.", "structure": {"cell": {"a": 12.661, "b": 5.932, "c": 5.909, "beta": 116.7}, "sites": [["Cu", "4c", 0.2499, 0, 0.2774], ["Hg", "2a", 0, 0.507, 0], ["Si", "2b", 0, 0.0332, 0.5], ["Te", "4c", 0.1391, 0.7859, 0.8607], ["Se", "4c", 0.1297, 0.2366, 0.4011]], "relaxed_in": "r²SCAN+rVV10", "starting_structure": "a calculated one from the Open Quantum Materials Database"}, "values": {"host_band_gap_eV": 0.84, "stable_charges": [0, -1], "transition_levels": [{"charges": "0/-1", "above_valence_band_eV": 0.66, "below_conduction_band_eV": 0.18}]}, "ground_state": {"method": "r²SCAN+rVV10", "program": "our DFT code", "energy_above_hull_meV_per_atom": 31, "magnetic_order": "none"}, "notes_on_the_results": {"notes": ["Charges from +2 to −2 were calculated, in a supercell of 48 atoms whose images lie 11.0 Å apart. There, at one mean-value k-point, away from Γ, VASP relaxed 16 defect structures with PBEsol, and then, with r²SCAN+rVV10, the best at each charge that the defect held. A relaxation stops, often at its first step in the second functional, once it is predicted to gain under 4 meV more in the first or 8 meV in the second, and that gain is counted. One that runs out of steps may have up to 50 meV left. The size correction (after Kumagai and Oba) uses a static permittivity of 12.4 to 15.8 by axis, from our DFT code's perturbation theory with r²SCAN. That functional gives this crystal a direct gap of only 0.25 eV, so the permittivity is a rough one, from a coarse k-mesh that avoids the points of high symmetry.", "VASP then ran HSE06 on four of the defect's structures and on the perfect cell, with the atoms held. Those are the states that were stable in r²SCAN or might become so, and the hybrid hasn't tested any other charge. The valence-band top is the perfect cell's highest level, moved by HSE06's own step from its k-point to the true top, and the gap of 0.8 eV is HSE06's by our DFT code. These values leave out spin–orbit coupling, which narrows the ground state's gap by 0.06 eV. The step from the perfect cell's highest filled level to the valence-band top is 0.36 eV, by two HSE06 runs in our DFT code on r²SCAN+rVV10's structures: the perfect supercell at its one k-point, and the crystal's own cell on a k-mesh. Having only one k-point shifts that level, usually downwards through the exact exchange, and counting the step from it cancels that error.", "As the Fermi level rises through the gap, the defect's charge goes from 0 to −1. (0/−1) lies 0.66 eV above the valence-band top and 0.18 eV below the conduction-band bottom. No positive state was found to be stable in the gap (though the crossing (+2/0) lies only 0.18 eV inside the valence band).", "Counting from the valence-band top, the study from r²SCAN+rVV10's energies, in the same gap, has (0/−1) at 0.50 eV.", "At a charge of 0, one Hg atom nearby moves 1.8 Å towards the site, and then has 1 Si at 2.57 Å and 1 Te at 3.01 Å. At a charge of −1, with one unpaired electron and 41% of the atoms' spin on one Si and one Hg, one Hg atom nearby moves 2.7 Å, into the empty site, and then has 1 Si at 2.67 Å and 2 Cu at 2.69 to 2.72 Å.", "At a charge of −1 it has in effect become Hg on Te's site beside a vacancy of Hg. No barrier to that change was calculated, so a plain vacancy may persist, with other levels. Only the nearest neighbours are listed, so longer bonds may be left out."]}, "run_times": {"this_property": ["Our DFT code, r²SCAN single point, 2 runs (8 atoms): 9 s (48 k-points) and 23 s (200 k-points) on 4 vCPUs (AMD EPYC).", "Our DFT code, r²SCAN single point with band energies (8 atoms, 135 k-points, bands at 172 k-points): 20 s on 16 vCPUs (AMD EPYC).", "Our DFT code, r²SCAN single point with band energies (8 atoms, 135 k-points, bands at 5 k-points): 14 s on 4 vCPUs (AMD EPYC).", "Our DFT code, HSE06 single point with band energies, 2 runs (8 atoms, 75 k-points): 95 s (bands at 1 k-point) and 2.4 min (bands at 5 k-points) on 16 vCPUs (AMD EPYC).", "Our DFT code, HSE06 single point (8 atoms, 75 k-points): 59 s on 16 vCPUs (AMD EPYC).", "Our DFT code, r²SCAN single point with band energies (8 atoms, 5×5×5 k-mesh, bands at 4 k-points): 13 s on 4 vCPUs (AMD EPYC 9R45).", "Our DFT code, r²SCAN DFPT permittivity and Born charges with their ground state (8 atoms, 50 k-points): 7.2 min on 4 vCPUs (AMD EPYC 9R45).", "Our DFT code, r²SCAN DFPT Γ-point phonons with their ground state (8 atoms, 50 k-points): 57 min on 4 vCPUs (Intel Xeon 6975P-C).", "pydefect, finite-size charge corrections, 19 runs: 2 to 4 s each on 4 vCPUs (AMD EPYC), summing to 49 s.", "Our DFT code, HSE06 single point of the perfect supercell for the step to the valence-band top (48 atoms, 1 k-point): 14 s on 16 vCPUs (Intel Xeon).", "Our DFT code, HSE06 single point with band edges for the step to the valence-band top (8 atoms, 125 k-points): 18 s on 16 vCPUs (Intel Xeon).", "Its runs, timed or not, include those on the perfect crystal, and the semilocal search for the defect's structures."]}}